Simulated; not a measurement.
{"formula": "FeTa2Se4", "space_group": "C2/m", "property": "Bader charges", "method": {"name": "r²SCAN, with Bader's analysis of the density", "program": "our DFT code", "known_error": "In our tests on over 100 crystals, our DFT code's and VASP's mean charges of an element differed by 0.01 e in the median, and by about 0.3 e at most, in perchlorates, where our DFT code's match a calculation with all the electrons."}, "notes": ["Sites are numbered by element in the order of the structure's list, and are given only where an element's atoms differ by 0.05 e or more.", "A Bader charge is not an oxidation state: in a salt it's usually smaller, and in an alloy it also counts how the atoms share the space.", "Our own script averages the atoms' charges, and gives any maximum of the density on a bond between two like atoms of a non-metal or metalloid to those atoms.", "Electrons between the atoms, as in an electride, count as an atom's unless the density has a maximum there.", "The values leave out spin–orbit coupling.", "The remaining notes are on the crystal's structure and ground state.", "Without a U, r²SCAN can turn an insulating sulfide or selenide with moments into a metal, as r²SCAN did GaV₄S₈ in our tests, though most such metals had no gap in HSE06 either.", "r²SCAN can give a metal moments that are too large, or that the real one lacks, and can choose the wrong order.", "r²SCAN puts the magnetic metals Cr, Fe and Co too low in energy beside many of their compounds, so this crystal's energy above the hull may be too high."], "values": {"mean_charges_e": {"Fe": 0.94, "Ta": 1.41, "Se": -0.94}, "charges_of_unlike_sites_e": {"Se1": -0.89, "Se2": -0.99}, "mean_basin_volumes_Å3": {"Fe": 11.9, "Ta": 14.3, "Se": 24.2}}, "structure": {"cell": {"a": 13.949, "b": 3.468, "c": 6.311, "beta": 115.84}, "sites": [["Fe", "2a", 0, 0, 0], ["Ta", "4i", 0.2541, 0, 0.3159], ["Se", "4i", 0.1024, 0, 0.4443], ["Se", "4i", 0.3607, 0, 0.0242]], "relaxed_in": "r²SCAN", "starting_structure": "a guess, made by putting other elements into a known structure and scaling its cell"}, "ground_state": {"method": "r²SCAN", "program": "our DFT code", "energy_above_hull_meV_per_atom": 81, "magnetic_order": "antiferromagnetic"}, "run_times": {"this_property": ["Our DFT code, r²SCAN single point with Bader charges (14 atoms, 7×7×7 k-mesh, spin-polarised): 2.8 min on 16 vCPUs (Intel Xeon)."]}}